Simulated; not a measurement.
{"fragment": "Ti(C2H5)I3", "formula": "TiC2H5I3", "face": "Al₃Ti(110)", "about": "Part of a network of reactions for the thermal atomic layer deposition of Al3Ti on itself. The slab was cut from the crystal at rev-vdW-DF2's lattice (a = 3.833, c = 8.610 Å), and is 8.1 Å thick, with its lowest 57% of atoms held and Al outermost. In rev-vdW-DF2 it had the lowest surface energy of 23 endings of 9 low-index faces that aren't polar, each in its smallest cell, at chemical potentials midway between those of the film's equilibria with its two neighbouring solids. In rev-vdW-DF2's tests of this slab with Cl, CO and an adatom, a finer k-mesh than the energies' moved an energy of adsorption by up to 0.03 eV (1.9%), a wider cell (where the site was the same) by 0.007 eV (0.5%), and more held layers by 0.07 eV (4.5%), where the percentages are of those energies' mean size.", "method": "Plane-wave PAW DFT. rev-vdW-DF2 made the structures and vibrations, from starts that learned potentials proposed, and r²SCAN+rVV10, optB88-vdW and RPBE are single points on those structures. optB88-vdW is close kin to rev-vdW-DF2, so their agreement shows little, and RPBE has no dispersion, so it binds large fragments too weakly. A star marks what is adsorbed. Each fragment is alone in its cell on a clean face, where a film that grows is crowded and rough. Energies are electronic, with no zero-point energy unless they say so. The slab is Al66Ti18, with its lowest 48 atoms held, in a cell of 1.40 nm² by 25 Å, with a dipole correction. Its k-mesh is 2×2 shifted for structures and 3×3 shifted for energies, which are extrapolated from a Gaussian smearing of 0.2 eV. Each energy had a search for lower electronic states. rev-vdW-DF2's also tested for a magnet, and the other methods have spin only where it found one. Free molecules and solids were relaxed in rev-vdW-DF2 too, in cells and meshes of their own, and each method has one cutoff for them and the slab. Atoms count as bonded within 1.22 times the sum of their covalent radii plus 0.1 Å, and hollows of different stacking aren't told apart. Wavenumbers are with the slab held still, so by the reduced mass the stretch of a bond to one of its atoms is too low, by up to about half where that atom is much the lighter.", "search": "The learned potential PET-MAD relaxed 112 starts, which were made by docking it at random sites. It then tried 96 changes to the lowest. Another learned potential relaxed 144 more starts. DFT relaxed 5 of the proposed structures.", "known_errors": ["Against 9 binding energies of H, O and small molecules on Ru, Rh and Ir, derived from measurements, the mean absolute error was 0.33 eV (29% of the mean size) in rev-vdW-DF2, 0.49 (43%) in r²SCAN+rVV10, 0.33 (29%) in optB88-vdW and 0.29 (25%) in RPBE. In rev-vdW-DF2, all of them were too strong. RPBE's error is mostly that of NH₃ and two alkanes, which it binds too weakly or not at all. In rev-vdW-DF2, 7 differences between them of over 0.2 eV (0.61 on average) were 25% off, and 100% had the right sign. So rev-vdW-DF2 missed our pass mark (0.2 eV and 25%, with differences under 50% off and 85% right in sign). Trends between faces are barely tested. No measured case had a halogen, a precursor or a large ligand, or was on Mo or a compound.", "In all 26 whole reactions that were checked against tabulated enthalpies (of metal halides, carbonyls and RuO₄), all four methods put the way from the gaseous precursor to the film too far uphill, by a mean 1.6 to 1.9 eV a molecule (47% to 57% of the mean size). Their spread doesn't show this error, and how it's shared among the steps is unknown.", "A random 75 early fragments were searched again, about three times as hard and from another seed. In rev-vdW-DF2 that found a state over 0.1 eV lower (3% of a mean formation energy) in 6 of them, by at most 0.8 eV. The larger ones among them had had about 50 to 65 starts on PET-MAD, where later ones have 112."], "first_starts_that_became_something_else_on_PET-MAD": {"Ti(C2H5)I2* + I*": 4, "TiI3* + C2H5*": 1}, "formation_energy_eV": {"reaction": "Ti(solid) + 2 CH4(g) + 3 HI(g) → Ti(C2H5)I3* + 3 H2(g)", "rev-vdW-DF2": -4.31, "r²SCAN+rVV10": -4.61, "optB88-vdW": -4.52, "RPBE": -2.45, "range": "2.16 eV, 54% of their mean size (0.30 eV without RPBE)", "signs": "agree"}, "in_rev-vdW-DF2": {"bonded": "Ti to 4 Al and 1 Ti; C to 1 Al; I to 1 Al (×3)", "bonds_to_the_slab_Å": {"Ti1–Al(s)": [2.77, 2.96, 3.04, 3.07], "Ti1–Ti(s)": [2.79], "C2–Al(s)": [2.14], "I9–Al(s)": [2.77], "I10–Al(s)": [2.81], "I11–Al(s)": [2.71]}, "own_bonds_Å": {"Ti1–C2": 2.42, "Ti1–H4": 2.08, "C2–C5": 1.54, "Ti1–I9": 2.87, "Ti1–I10": 2.88, "Ti1–I11": 2.92}, "bader_charge_e": -1.48, "bader_charges_e": {"Ti1": 1.09, "C2": -0.66, "C5": 0.01, "I9": -0.61, "I10": -0.61, "I11": -0.64}, "work_function_eV": {"clean": 4.3, "with_it": 4.35}, "d_band_centre_of_the_bonded_atoms_when_clean_eV": 1.23, "moment_of_the_cell_μB": 0.38, "largest_move_of_a_slab_atom_Å": 0.18, "poses_and_their_eV_above_it_on_the_structures_mesh": [["Ti to 4 Al and 1 Ti; C to 1 Al; I to 1 Al (×3)", 0.0], ["Ti to 4 Al and 1 Ti; C to 1 Al; I to 1 Al (×3)", 0.04], ["Ti to 4 Al and 1 Ti; C to 1 Al; I to 2 Al; I to 1 Al (×2)", 0.16], ["Ti to 5 Al; C to 1 Al; I to 1 Al (×2); I to 2 Al", 0.44], ["Ti to 5 Al; C to 1 Al; I to 2 Al (×2); I to 1 Al", 0.48]], "structure_Å": "Ti1 0.00 0.00 1.56; C2 -1.43 -1.81 2.31; H3 -2.47 -1.48 2.47; H4 -0.84 -1.19 3.04; C5 -1.27 -3.27 2.77; H6 -2.01 -3.92 2.28; H7 -0.28 -3.68 2.55; H8 -1.44 -3.35 3.86; I9 2.06 -1.65 2.67; I10 -2.15 1.60 2.61; I11 1.61 2.10 2.78; Ti(s) 0.07 0.12 -1.22; Al(s) 1.44 2.28 0.08; Al(s) -1.32 -2.00 0.18; Al(s) -1.31 2.27 0.02; Al(s) 1.44 -2.06 0.01"}, "doubts": ["Some of these results are doubtful; see the notes after them."], "notes_on_the_results": {"doubts": ["It has a moment in r²SCAN+rVV10 that differs from rev-vdW-DF2's by over 2 μB, so that energy may include the slab's own magnetism."]}, "run_times": ["a search for a fragment's poses with the learned potential PET-MAD (95 atoms): 631 s on 16 vCPUs (AMD EPYC).", "relaxations with a learned potential, and not DFT (95 atoms): 24 s on one shared H100.", "rev-vdW-DF2 relaxation of a slab, 6 runs (84 to 95 atoms): 22 to 284 s each on 16 vCPUs (AMD EPYC).", "rev-vdW-DF2 single point on a slab, with a search for lower electronic states, 3 runs (84 to 95 atoms): 16 to 230 s each on 16 vCPUs (AMD EPYC).", "r²SCAN+rVV10 single point on a slab, with a search for lower electronic states, 2 runs (84 to 95 atoms): 87 to 1,829 s each on 16 vCPUs (AMD EPYC, Intel Xeon).", "optB88-vdW single point on a slab, with a search for lower electronic states, 2 runs (84 to 95 atoms): 23 to 179 s each on 16 vCPUs (AMD EPYC).", "RPBE single point on a slab, with a search for lower electronic states, 2 runs (84 to 95 atoms): 21 to 544 s each on 16 vCPUs (AMD EPYC, Intel Xeon).", "rev-vdW-DF2 force constants of an adsorbate by finite differences in the DFT code, 2 runs (95 atoms): 495 to 617 s each on 16 vCPUs (AMD EPYC)."]}